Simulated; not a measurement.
{"formula": "MgWO4", "space_group": "I4_1/amd", "property": "relaxed structure and formation energy", "method": {"name": "r²SCAN", "program": "dft", "known_error": "On oxides and halides in our tests, it missed measured formation enthalpies by 0.07 eV per atom and volumes by 1% on average. Its competing phases and elements may have used any of our builds. Put on one zero, their energies agreed within 0.13 meV per atom in nine of ten, but about one magnetic run in fifty ended in another state."}, "notes": ["The values with spin–orbit coupling rest on a further run, with no atom moved. All the others leave it out.", "The hull is built from a list of measured and predicted phases of these elements, in the same method. Most of those were relaxed by a learned potential and then loosely by DFT, which in a few left the potential's cell as it was.", "In our tests the cohesive energies of 22 transition metals missed by 0.4 eV per atom on average, and a compound carries its elements' errors in proportion.", "The formation energy is relative to hcp Mg, bcc W and O₂ molecules.", "In a wide-gap oxide of Ti, V, Nb, Ta, Mo or W, the gap in r²SCAN is typically 0 to 15% below the measured edge of absorption, by our tests."], "structure": {"origin_choice": 2, "cell": {"a": 6.719, "c": 6.742}, "sites": [["Mg", "4a", 0, 0.75, 0.125], ["W", "4b", 0, 0.25, 0.375], ["O", "16h", 0, 0.0378, 0.2178]], "relaxed_in": "r²SCAN", "before_relaxation": {"source": "a guess, made by putting other elements into a known structure and scaling its cell", "space_group": "I4_1/amd", "origin_choice": 2, "cell": {"a": 7.035, "c": 6.152}, "sites": [["Mg", "4a", 0, 0.75, 0.125], ["W", "4b", 0, 0.25, 0.375], ["O", "16h", 0, 0.08, 0.215]]}}, "values": {"formation_energy_eV_per_atom": -2.519, "energy_above_hull_meV_per_atom": 135, "cohesive_energy_eV_per_atom": 6.03, "band_gap_eV": 4.96, "gap_is_direct": true, "least_direct_gap_eV": 4.96, "density_g_per_cm3": 5.94, "volume_Å3_per_atom": 12.68, "magnetic_order": "none", "formation_energy_with_spin_orbit_eV_per_atom": -2.511, "band_gap_with_spin_orbit_eV": 4.95, "least_direct_gap_with_spin_orbit_eV": 4.95, "dimensions_of_bonding": 3, "is_polar": false, "nearest_neighbours_Å": {"W–O": 1.78, "Mg–O": 2.03}, "neighbours": {"Mg": "8 O (4 at 2.03 and 4 at 2.72 Å)", "W": "4 O at 1.78 Å [WO₄ tetrahedron]", "O": "1 W at 1.78 Å and 2 Mg at 2.03 and 2.72 Å"}, "shortest_distances_of_other_pairs_Å": {"Mg–W": 3.37, "Mg–Mg": 3.76, "W–W": 3.76}, "lowest_mixture_of_other_formulas": [{"formula": "Mg3WO6", "space_group": "R-3", "share_of_atoms": 0.556, "formation_energy_eV_per_atom": -2.749, "structure_is_from": "Alexandria"}, {"formula": "WO3", "space_group": "Pbcn", "share_of_atoms": 0.444, "formation_energy_eV_per_atom": -2.313, "structure_is_from": "the Materials Project"}], "energy_above_that_mixture_meV_per_atom": 36}, "measured": ["Measured on MgWO4 (wolframite, P2/c): band gap 4.06 eV (direct, optical absorption).", "Measured on MgWO4 (wolframite, monoclinic, P2/c): band gap 4.06 eV.", "Measured on MgWO4 (P2/c): band gap 4.95 eV (77 K, excitation threshold of thermally stimulated luminescence).", "Measured on MgWO4 (P2/c): density 6.89 g/cm³.", "Measured on MgWO4 (monoclinic, P2/c): density 6.8 g/cm³.", "Measured on MgWO4 (P2/c): formation enthalpy -345.2 kcal/mol (298 K).", "Measured on MgWO4 (P2/c): volume 10.98 Å³/atom (diffraction).", "Measured on MgWO4 (P2/c): volume 11.00 Å³/atom (diffraction)."], "notes_on_the_results": {"notes": ["DFT reaches this structure both by itself and after a learned potential has taken the relaxation's first steps. No distortion of lower symmetry was looked for, except any that an order of spins or orbitals brings, so the crystal may be unstable against one.", "Through its 8 O, Mg shares edges with 4 Mg and 2 W, and corners with 4 W. Through its 4 O, W shares edges with 2 Mg, and corners with 4 Mg.", "The crystal lies 135 meV per atom above another structure of this formula, a measured one (COD 9013903) in space group P2/c. That structure has a formation energy of −2.655 eV per atom and 10.9 Å³ per atom, and is listed with 12 atoms in its primitive cell. On its own mesh of k-points, that structure's gap is 3.8 eV in r²SCAN.", "No moments survive from a start with parallel spins.", "The band gap is direct, at Γ."]}, "run_times": {"relaxation_and_ground_state": ["The learned potential PET-MAD, first guess at the structure, which DFT may not use (12 atoms): 14 s on 4 vCPUs (AMD EPYC).", "r²SCAN single point, 4 runs (12 atoms): from 4 s (32 k-points) to 9 s (4×4×4 k-mesh, spin-polarised) on 4 vCPUs (Intel Xeon), summing to 30 s.", "r²SCAN relaxation, 3 runs (12 atoms): from 5 s (32 k-points, 2 steps) to 10 s (4×4×4 k-mesh, 6 steps) on 4 vCPUs (Intel Xeon), summing to 24 s.", "r²SCAN single point with band energies, 2 runs (12 atoms, 4×4×4 k-mesh): 5 s (bands at 3 k-points) and 9 s (bands at 59 k-points) on 4 vCPUs (Intel Xeon).", "r²SCAN+SOC single point with band energies (12 atoms, 32 k-points, bands at 8 k-points): 10 s on 4 vCPUs (Intel Xeon).", "Together these used 6.1 vCPU-minutes."]}}